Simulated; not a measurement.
{"formula": "CdCON2H4Cl2", "space_group": "P-1", "property": "doping limits", "method": {"name": "r²SCAN+rVV10 supercells of the charged native defects, at one k-point, corrected for their size, and set against HSE06's band edges", "program": "VASP 6.6.1, with our DFT code for the band edges and the permittivity, and pydefect 0.10.1 for the correction", "known_error": "Where two crystals' limits differed by 0.75 eV or more, the one with the lower value had reached the higher measured carrier density in 26 of 26 p-type pairs, mostly against three oxides, and 36 of 47 n-type ones, and in wide gaps the limits can be too hopeful by 0.7 eV or more."}, "notes": ["A limit is the Fermi level at which the first of these native defects costs nothing, and says nothing of whether a dopant dissolves or is shallow. The growth may be as rich in Cl as the element is at 0 K, and isn't limited by the hot gas.", "The remaining notes are on the crystal's structure and ground state.", "The gap in r²SCAN+rVV10 is typically 20 to 30% too narrow, by our tests."], "caution": "Some of these results are doubtful; see the notes after them.", "structure": {"cell": {"a": 3.739, "b": 8.072, "c": 9.648, "alpha": 76.63, "beta": 85.81, "gamma": 83.45}, "sites": [["Cd", "2i", 0.2633, 0.3823, 0.1828], ["C", "2i", 0.3221, 0.9713, 0.3135], ["O", "2i", 0.2145, 0.1228, 0.3245], ["N", "2i", 0.2288, 0.8386, 0.4151], ["N", "2i", 0.4802, 0.0613, 0.8011], ["H", "2i", 0.0828, 0.8579, 0.5041], ["H", "2i", 0.3343, 0.7182, 0.4134], ["H", "2i", 0.3727, 0.182, 0.801], ["H", "2i", 0.3698, 0.964, 0.8697], ["Cl", "2i", 0.19, 0.695, 0.9894], ["Cl", "2i", 0.2933, 0.5015, 0.6816]], "relaxed_in": "r²SCAN+rVV10", "starting_structure": "a measured one from the Crystallography Open Database"}, "values": {"host_band_gap_eV": 5.25, "p_type_limit_above_valence_band_eV": null, "n_type_limit_below_conduction_band_eV": 1.35, "growth_for_these_limits": "the only one that competing phases leave", "are_only_lower_bounds": true}, "ground_state": {"method": "r²SCAN+rVV10", "program": "our DFT code", "energy_above_hull_meV_per_atom": 11, "magnetic_order": "none"}, "notes_on_the_results": {"notes": ["The limits are from vacancies of Cd, C, O, N, H and Cl; interstitial Cd, C, O, N, H and Cl; the antisites O on N, O on Cd, O on C, O on H, Cl on O, Cl on N, Cl on Cd, Cl on C, Cl on H, N on Cd, N on C, N on H, Cd on O, Cd on Cl, Cd on N, C on O, C on Cl, C on H, H on O, H on N, O on Cl, N on O, N on Cl, C on N, H on Cd and H on C. Of the sites of H, only three were calculated. Net charges are in brackets, with any spin. With its electrons paired, each is taken at its usual charges, or, if it has none, at growing charges of both signs, up to one that is too great for it, and beyond 4 only as far as its ions' full charges lead. Unpaired electrons are tried where one of those states has a level for them. A listed state needn't be the defect's stable one anywhere in the gap, and at a high charge may include carriers that the host traps beside it. The supercell has 88 atoms, and its images lie 10.4 Å apart. There, at one mean-value k-point, away from Γ, VASP relaxed 278 defect structures with PBEsol, and then, with r²SCAN+rVV10, each defect's best at each charge that it held. A relaxation stops, often at its first step in the second functional, once it is predicted to gain under 4 meV more in the first or 8 meV in the second, and that gain is counted. One that runs out of steps may have up to 50 meV left. The size correction (after Kumagai and Oba) uses a static permittivity of 4.6 to 6.9 by axis.", "Aligned by the mean electrostatic potential, HSE06's valence-band top lies 0.66 eV below r²SCAN+rVV10's, and its conduction-band bottom 0.32 eV above r²SCAN+rVV10's, whose gap is 4.28 eV with the supercell's settings. The chemical potentials are bounded by the crystal's competing phases, calculated in our DFT code with r²SCAN+rVV10 at 0 K, and by H₂, N₂ and O₂ at 1000 K and 1 bar, with free energies from CODATA and the NIST-JANAF tables. Any lower form of its own formula is ignored. These energies put the crystal 8 meV per atom above its competing phases of other formulas, which is within the functional's error, so it is taken as level with them, which narrows the chemical potentials' range or fixes them.", "p-type limit: not settled, since a calculation gave no energy for interstitial C (4+), which might pin first. The structures that did settle put it at 1.93 eV or more, counted from the valence-band top into the gap. With the Fermi level at that value, interstitial Cd (2+) costs nothing. This is with chemical potentials, counted from the elements at 0 K, of −0.91 eV for Cd, 0.00 eV for C, −2.28 eV for O, 0.00 eV for N, −0.63 eV for H and −1.72 eV for Cl, in equilibrium with elemental C, solid CdCO₃ from the Materials Project, solid NH₄Cl from the Materials Project, solid Cd(NH₃)₂Cl₂ from the Materials Project and solid NH₄CdCl₃ from the Materials Project. By these energies the crystal can't form from H₂, N₂ and O₂ at 1000 K and 1 bar (−0.71 eV for H, −1.03 eV for N and −1.10 eV for O).", "In that growth, with the Fermi level at the valence-band top, the formation energies, in the order in which the donors would pin it, are −3.87 eV for interstitial Cd (2+), −1.90 eV for interstitial H (+), −1.50 eV for O on N (+), −1.44 eV for the Cl vacancy (+), −1.38 eV for H on O (+), −1.50 eV for Cd on Cl (2+, spin 1/2), −0.43 eV for interstitial Cd (+, spin 1/2), −0.42 eV for Cl on O (+), −0.46 eV for Cl on N (2+), −0.14 eV for Cd on Cl (+), 0.20 eV for C on H (3+), 1.05 eV for C on H (2+, spin 1/2), 0.79 eV for interstitial N (+), 2.67 eV for Cl on H (2+), 1.59 eV for N on C (+), 1.70 eV for interstitial Cl (+), 2.12 eV for O on H (+), 2.55 eV for Cl on H (+, spin 1/2), 5.52 eV for O on C (2+), 5.78 eV for Cl on Cd (2+, spin 1/2), 5.87 eV for N on Cd (+), 6.14 eV for Cl on Cd (+) and 6.16 eV for O on C (+, spin 1/2). Where a defect costs more at a greater charge, by these energies it never takes that charge with the Fermi level in the gap. For the O vacancy (2+), the N vacancy (+), a lower form of interstitial Cl (+), a lower form of interstitial N (+), interstitial N (3+), a lower form of O on H (+), Cl on C (+), N on H (2+), N on H (+), Cd on O (2+), a lower form of Cd on Cl (+), Cd on Cl (3+), Cd on N (+), Cd on N (3+), Cd on N (5+), C on O (2+), C on Cl (+), C on Cl (3+), C on Cl (5+), a lower form of C on H (3+) and H on N (2+) there is only a rough estimate from PBEsol, by which each would pin the Fermi level later. Interstitial Cd (2+) has 1 O at 2.32 Å, 2 N at 2.36 Å, 3 Cl at 2.66 to 2.74 Å and 3 H at 2.74 Å, and one H atom has moved 1.2 Å away from it.", "n-type limit: 1.35 eV, counted from the conduction-band bottom into the gap. With the Fermi level there, the Cd vacancy (2−) costs nothing. This is in the same growth.", "In that growth, with the Fermi level at the conduction-band bottom, the formation energies, in the order in which the acceptors would pin it, are −2.70 eV for the Cd vacancy (2−), −1.18 eV for H on Cd (−), −0.95 eV for the H vacancy (−), −0.89 eV for O on Cl (−), −0.37 eV for the Cl vacancy (−), −0.29 eV for interstitial Cl (−), −0.12 eV for Cl on Cd (2−, spin 1/2), 0.09 eV for N on Cl (2−), 0.79 eV for N on Cd (3−), 0.40 eV for interstitial H (−), 0.96 eV for O on Cd (2−), 0.97 eV for interstitial H (2−, spin 1/2), 1.12 eV for N on Cd (2−, spin 1/2), 2.40 eV for Cd on Cl (3−), 0.87 eV for C on N (−), 0.90 eV for O on H (−), 2.22 eV for Cd on Cl (2−, spin 1/2), 1.18 eV for N on Cl (−, spin 1/2), 1.20 eV for interstitial N (−), 2.49 eV for Cd on O (2−), 3.77 eV for interstitial N (3−), 1.65 eV for the Cd vacancy (−, spin 1/2), 1.72 eV for Cl on Cd (−), 4.08 eV for interstitial N (2−, spin 1/2), 2.22 eV for Cd on Cl (−), 3.04 eV for Cd on O (−, spin 1/2), 3.78 eV for O on Cd (−, spin 1/2), 3.94 eV for N on Cd (−), 4.08 eV for C on Cl (−) and 5.50 eV for Cl on C (−). Where a defect costs more at a greater charge, by these energies it never takes that charge with the Fermi level in the gap. For the N vacancy (3−), the N vacancy (−), the C vacancy (4−), interstitial O (2−), a lower form of interstitial Cl (−), a lower form of interstitial N (−), a lower form of interstitial N (3−), O on Cd (4−), O on C (2−), O on C (4−), O on C (6−), O on H (3−), Cl on Cd (3−), a lower form of Cl on C (−), Cl on C (3−), Cl on C (5−), Cl on H (2−), Cl on H (4−), N on O (−), N on Cd (5−), N on H (2−), N on H (4−), Cd on O (4−), a lower form of Cd on Cl (3−), Cd on N (−), Cd on N (3−), C on O (2−), C on O (4−), C on Cl (3−) and H on C (3−) there is only a rough estimate from PBEsol, by which each would pin the Fermi level later. Around the Cd vacancy (2−), its nearest O (at first 2.24 Å away) moves about 0.2 Å outwards, and its 4 nearest Cl (at first 2.57 to 2.67 Å away) move by 0.1 to 0.3 Å outwards.", "HSE06 often falls short in a gap this wide. DD-RSH-CAM, a hybrid whose exact exchange follows the crystal's screening in r²SCAN, puts the band edges 7.4 eV apart, by our DFT code and without spin–orbit coupling. In oxides that is often 0.5 eV or more too wide. With its edges in place of HSE06's, the same defects would give an n-type limit of 2.11 eV. That can't be trusted across so large a difference, but the limits from HSE06 are probably too hopeful.", "The N vacancy (3+), the N vacancy (2+), O on Cd (2+), O on Cd (+), O on C (4+), O on C (3+), O on H (3+), O on H (2+), Cl on Cd (3+), Cl on C (3+), Cl on C (2+), Cl on H (4+), Cl on H (3+), N on Cd (3+), N on Cd (2+), N on H (4+), N on H (3+), Cd on O (4+), Cd on O (3+), C on O (4+) and C on O (3+) are left out, since each doesn't hold that charge here, and takes electrons from the valence band or from distant atoms. Whether a defect holds a charge was tested only in PBEsol or r²SCAN, so a state that is left out might be held with the Fermi level between r²SCAN's band edge and HSE06's. One of the runs for each of O on Cd (2+), O on H (3+), Cl on Cd (3+), Cl on C (3+), Cl on H (2+), N on H (4+), Cd on N (5+), C on Cl (5+), O on Cd (4−) and Cl on Cd (3−) gave no usable energy, so a cheaper form may have been missed. A hole or an electron in a wide orbital that is made of a band's own states is taken to move with that band's edge from r²SCAN to HSE06. The formation energies above include that change, which is 0.66 eV for the Cd vacancy (−, spin 1/2)."]}, "run_times": {"this_property": ["Our DFT code, r²SCAN single point (22 atoms, 36 k-points): 17 s on 4 vCPUs (AMD EPYC).", "Our DFT code, r²SCAN single point (22 atoms, 144 k-points): 12 s on 16 vCPUs (AMD EPYC).", "Our DFT code, r²SCAN single point with band energies, 2 runs (22 atoms, 36 k-points): 7 s (bands at 29 k-points) and 14 s (bands at 131 k-points) on 16 vCPUs (AMD EPYC).", "Our DFT code, HSE06 single point with band energies (22 atoms, 20 k-points, bands at 2 k-points): 46 s on 16 vCPUs (AMD EPYC).", "Our DFT code, r²SCAN single point with band energies (22 atoms, 96 k-points, bands at 4 k-points): 9 s on 16 vCPUs (AMD EPYC).", "Our DFT code, r²SCAN DFPT Γ-point phonons, permittivity and Born charges with their ground state (22 atoms, 36 k-points, further k-points of its own for the field's response): 41 s on 16 vCPUs (AMD EPYC).", "pydefect, finite-size charge corrections, 327 runs: 1 to 4 s each on 4 vCPUs, summing to 13 min.", "Our DFT code, r²SCAN DFPT permittivity and Born charges with their ground state (22 atoms, 36 k-points, further k-points of its own for the field's response): 31 s on 16 vCPUs (AMD EPYC).", "Our DFT code, RPA@r²SCAN dielectric matrix at one q-point with its ground state (22 atoms, 3 k-points, 1,173 empty bands, 150 eV screening cutoff): 42 s on 16 vCPUs (Intel Xeon).", "Our DFT code, DD-RSH-CAM single point (22 atoms, 20 k-points): 80 s on 16 vCPUs (Intel Xeon).", "Our DFT code, DD-RSH-CAM's screened stand-in single point with band energies (22 atoms, 20 k-points, bands at 2 k-points): 98 s on 16 vCPUs (AMD EPYC).", "Its runs, timed or not, include those on the perfect crystal, and any on an element, but not those behind its hull of competing phases."]}}